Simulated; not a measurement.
{"formula": "Fe2Si", "space_group": "P-62m", "property": "surface energy and work function", "of": {"face": "(1 1 -2 0)", "terminations": ["Fe, with 3 Si at 0.68 Å beneath it as cut", "2 Fe, with Fe at 0.46 Å beneath it as cut"]}, "method": {"name": "r²SCAN on a slab", "program": "dft", "known_error": "In our r²SCAN tests on four faces of Fe and Ni, work functions were 0.25 to 1.0 eV too low, and Fe's mean surface energy matched measurement; other magnets' are untested."}, "notes": ["The slab was started in the crystal's magnetic order, and no other was tried at the face.", "The surface stress is rough: in our test on one face of a metal, it went from 0.8 to 1.9 N/m with the mesh and the thickness.", "The moments are sizes, for each element's outermost atoms, however deep those lie. Each is within a sphere whose radius is about 0.4 of its atom's shortest bond, so a change in that bond at the face changes the value by that alone.", "The cut breaks 33.6 Fe–Si (2.26 to 2.48 Å) and 24.4 Fe–Fe (2.66 Å) bonds per nm², for the two new faces together.", "The slab's two sides differ, so its energy and stress are their means, and any pair of numbers is in the order of the terminations.", "The slab is bare and stoichiometric. A learned potential (PET-OMat) chose its cut and starting positions, from which r²SCAN relaxed it, with its middle held. A reconstruction may have been missed, and no other thickness was tried.", "The remaining notes are on the crystal's structure and ground state.", "r²SCAN puts the magnetic metals Cr, Fe and Co too low in energy beside many of their compounds, so one that has been made can seem unstable, most of all where that element is among its competing phases.", "r²SCAN can give a metal moments that are too large, or that the real one lacks, and can choose the wrong order."], "values": {"mean_surface_energy_J_per_m2": 2.31, "work_function_eV": [4.64, 4.53], "mean_tensile_surface_stress_averaged_over_directions_N_per_m": 2.0, "outer_atoms_move_out_from_slab_middle_A": [{"Fe": -0.26}, {"Fe": -0.22}], "moment_within_spheres_of_topmost_atoms_μB": [{"Fe": 2.54}, {"Fe": 2.79}], "their_moment_within_spheres_in_the_crystal_μB": [{"Fe": 2.55}, {"Fe": 2.55}]}, "structure": {"cell": {"a": 6.334, "c": 2.987}, "sites": [["Fe", "3f", 0.3918, 0, 0], ["Fe", "3g", 0.732, 0, 0.5], ["Si", "1a", 0, 0, 0], ["Si", "2d", "1/3", "2/3", 0.5]], "relaxed_in": "r²SCAN", "starting_structure": "a calculated one from the Open Quantum Materials Database", "slab": {"atoms": 36, "thickness_A": 12.7, "surface_cell": {"a": 2.99, "b": 10.97, "gamma": 90.0}}}, "ground_state": {"method": "r²SCAN", "program": "dft", "energy_above_hull_meV_per_atom": 14, "magnetic_order": "ferromagnetic"}, "notes_on_the_results": {"notes": ["Another cut of this face gives 2.3 J/m², as the mean of its two sides."]}, "run_times": {"this_property": ["The learned potential PET-OMat, first guess at the structure, which DFT may not use (9 atoms): 15 s on 4 vCPUs (AMD EPYC).", "The learned potential PET-OMat, screening and relaxations of candidate slabs, 3 runs (at most 96 atoms): from 49 s (1 face) to 3.3 min (10 faces) on 16 vCPUs, summing to 6.6 min.", "r²SCAN relaxation in a fixed cell, 4 runs (spin-polarised, cell with vacuum): from 56 s (18 atoms, 78 k-points, 5 steps) to 6.6 min (45 atoms, 36 k-points, 5 steps) on 16 vCPUs (Intel Xeon), summing to 14 min.", "r²SCAN single point, 7 runs (spin-polarised): from 66 s (9 atoms, 2,052 k-points) to 3.5 min (45 atoms, 64 k-points, cell with vacuum) on 16 vCPUs (Intel Xeon), summing to 15 min.", "Together these used 9.3 vCPU-hours.", "These runs were for 4 cuts of its faces together."]}}